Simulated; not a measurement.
{"formula": "Zr3Sn2Se8", "space_group": "C2/m", "property": "self-trapping of a carrier as a small polaron", "of": {"carrier": "electron"}, "method": {"name": "r²SCAN+rVV10 supercell at one k-point, searched from several distortions in PBEsol, with the carrier's self-interaction avoided by taking its energy from an orbital of the distorted, neutral cell and its forces from a run with a twentieth of it", "program": "VASP 6.6.1, with our DFT code for the permittivities", "known_error": "In 34 cases in oxides and halides, of which only three were free holes, it agreed with measurement on whether a carrier traps itself."}, "notes": ["A starting distortion around a single atom was calculated for Zr, and for no other element.", "Only a few of the crystal's bonds and sites were distorted, so a trap elsewhere isn't ruled out.", "The values leave out spin–orbit coupling."], "caution": "The crystal's structure or ground state is in some doubt; see the notes after the results.", "structure": {"cell": {"a": 14.494, "b": 7.68, "c": 6.749, "beta": 107.25}, "sites": [["Zr", "2a", 0, 0, 0], ["Zr", "4h", 0, 0.2623, 0.5], ["Sn", "4i", 0.2513, 0, 0.8341], ["Se", "4i", 0.1093, 0, 0.3982], ["Se", "4i", 0.3835, 0, 0.5614], ["Se", "8j", 0.1119, 0.2426, 0.9013]], "relaxed_in": "r²SCAN+rVV10", "starting_structure": "a calculated one from the Alexandria database"}, "values": {"trapping_energy_eV": 0.0}, "ground_state": {"method": "r²SCAN+rVV10", "program": "our DFT code", "energy_above_hull_meV_per_atom": 82, "magnetic_order": "none"}, "notes_on_the_results": {"notes": ["The supercell has 52 atoms, and its images lie 10.2 Å apart. In that cell, at one mean-value k-point, away from Γ, VASP relaxed three starting distortions with PBEsol, in which none bound the electron, and then the likeliest of them with r²SCAN+rVV10. In r²SCAN+rVV10, at that k-point, the undistorted cell's lowest empty orbital is 77% on Zr, 17% on Se and 6% on Sn, counting only what lies within spheres about the atoms, which would miss much of it if it is s-like.", "No self-trapped electron was found. From the likeliest starting structure it spread too far to count as localised in both functionals, even when the forces that it exerts on the atoms were artificially increased. So the trapping energy is given as 0. A large polaron, wider than the cell, isn't ruled out.", "The remaining notes are on the crystal's structure and ground state.", "At its size, the gap in r²SCAN+rVV10 is typically 20 to 40% too narrow, by our tests, and can be under half the real one."]}, "run_times": {"this_property": ["Our DFT code, r²SCAN single point, 2 runs (13 atoms): 13 s (30 k-points) and 20 s (120 k-points) on 4 vCPUs (Intel Xeon).", "Our DFT code, r²SCAN single point with band energies, 2 runs (13 atoms, 72 k-points): 12 s (bands at 37 k-points) and 16 s (bands at 117 k-points) on 16 vCPUs (AMD EPYC).", "Our DFT code, r²SCAN single point with band energies (13 atoms, 72 k-points, bands at 17 k-points): 19 s on 4 vCPUs (Intel Xeon).", "Our DFT code, r²SCAN DFPT Γ-point phonons, permittivity and Born charges with their ground state (13 atoms, 72 k-points, 252-point k-mesh for the density and further k-points of its own for the field's response): 5.4 min on 16 vCPUs (Intel Xeon)."]}}